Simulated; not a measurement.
{"material": "NbB on Si(110)", "family": "metallic compounds on silicon and germanium", "design": {"semiconductor": "Si", "face": "(110)", "contact": "NbB"}, "name": "NbB on Si(110)", "semiconductor": "Si", "semiconductor_face": "(110)", "contact": "NbB", "contact_structure": "relaxed from COD 1511254", "contact_space_group": "Cmcm", "spin": "none, so any magnetic order is left out", "terminating_element": null, "segregated_element": null, "method": "Periodic cells of alternating semiconductor and contact, each with two interfaces and its own orientation of the contact, which takes the strain. The learned potential PET-MAD chose each cell's endings and arrangement. Our DFT code then relaxed all but the semiconductor's middle in r²SCAN (PAW, 480 eV). A barrier joins r²SCAN's Fermi level to the bulk's HSE06 band edges through the electrostatic potential in that middle, with spin–orbit coupling in the valence edge. It and the interface energy are means of the cell's two interfaces. The interface energy is against the bulk semiconductor and the strained contact, whose strain energy is the learned potential's, at the chemical potentials given, which are in the middle of any range that is left free, and against the pure element for any added atoms. That with no reservoir has each cell at the potentials that favour it least, of those that the two crystals allow. A relaxation has settled once its forces are under 0.12 eV/Å and the next step promises under 0.03 eV, or once they are under 0.35 eV/Å and two steps have gained under 0.03 eV.", "check_against_measurements": {"summary": "This method failed its comparison with measurements on such contacts. Against published barriers of 12 compound contacts on Si and Ge, half of them sputtered nitrides and most with one reading, it was 0.30 eV off (root mean square). The difference between two contacts was 0.36 eV off, which is worse than the 0.26 eV of predicting none, and had the right sign in only 7 of 18 pairs that differ by 0.2 eV or more. Three of the nitrides, including the worst miss, had an amorphous layer at the interface, which the calculation lacks, but it fails without them too. SiGe and interface energies are unchecked. So these values are this method's, and aren't known to be a real contact's.", "properties": {}}, "notes": ["every interface is clean and at 0 K; the search lets the outer 3 to 4 Å of each crystal mix, which for a reactive metal can take up most or all of the contact, as that may be only 11 Å thick", "the search is short and can miss the lowest arrangement, and the barriers have no image lowering or band bending", "the k-mesh is shifted to leave out the zone's centre, so states at a band's very edge aren't sampled; a negative barrier means that the Fermi level lies in the band, and its size is rough", "VASP supplied the band edges' small steps from the k-mesh to the true extrema, and the spin–orbit shift"], "electron_barrier_eV": 0.5, "hole_barrier_eV": 0.62, "hse06_band_gap_eV": 1.12, "interface_energy_J_per_m2": 1.32, "interface_energy_with_no_reservoir_J_per_m2": 1.75, "values_are": "means over the cells", "cells_without_a_result": 0, "barrier_standard_error_eV": 0.1, "barrier_standard_error_is": "from the 0.14 eV by which such a contact's cells usually scatter", "chemical_potentials_against_the_elements_eV": {"Si": 0.0, "Nb": -0.85, "B": -0.85}, "cells": [{"contact_face": "(010)", "contact_strains_percent": [1.0, -0.8], "area_angstrom2": 62.8, "formula": "B36Nb36Si80", "electron_barrier_eV": 0.55, "hole_barrier_eV": 0.57, "interface_energy_J_per_m2": 1.29, "k_mesh": [4, 4, 1], "largest_force_eV_per_angstrom": 0.072, "relaxation_settled": true, "thickest_mixed_layer_angstrom": 0.0, "contact_atoms": 72, "contact_atoms_over_3.6_angstrom_from_the_semiconductors": 40, "structure_from_the_learned_potential": {"lattice_angstrom": [[3.846, 5.44, 0.0], [-7.693, 5.44, 0.0], [-2.583, -0.922, 38.303]], "species": ["Nb", "Nb", "Nb", "Nb", "Nb", "Nb", "B", "B", "B", "B", "B", "B", "B", "B", "B", "B", "B", "B", "Nb", "Nb", "Nb", "Nb", "Nb", "Nb", "Si", "Si", "Si", "Si", "Si", "Si", "Si", "Si", "Si", "Si", "Si", "Si", "Si", "Si", "Si", "Si", "Si", "Si", "Si", "Si", "Si", "Si", "Si", "Si", "Si", "Si", "Si", "Si", "Si", "Si", "Si", "Si", "Si", "Si", "Si", "Si", "Si", "Si", "Si", "Si", "Si", "Si", "Si", "Si", "Si", "Si", "Si", "Si", "Si", "Si", "Si", "Si", "Si", "Si", "Si", "Si", "Si", "Si", "Si", "Si", "Si", "Si", "Si", "Si", "Si", "Si", "Si", "Si", "Si", "Si", "Si", "Si", "Si", "Si", "Si", "Si", "Si", "Si", "Si", "Si", "Nb", "Nb", "Nb", "Nb", "Nb", "Nb", "B", "B", "B", "B", "B", "B", "B", "B", "B", "B", "B", "B", "Nb", "Nb", "Nb", "Nb", "Nb", "Nb", "Nb", "Nb", "Nb", "Nb", "Nb", "Nb", "B", "B", "B", "B", "B", "B", "B", "B", "B", "B", "B", "B", "Nb", "Nb", "Nb", "Nb", "Nb", "Nb"], "cartesian_positions_angstrom": [[-4.485, 3.861, -16.053], [-5.116, 8.391, -16.052], [-2.562, 6.578, -16.051], [-7.039, 5.674, -16.05], [-1.918, 2.046, -16.047], [0.01, 4.766, -16.046], [-4.801, 6.126, -15.284], [-0.324, 7.029, -15.285], [2.261, 5.221, -15.285], [0.331, 2.505, -15.279], [-2.241, 4.306, -15.279], [-2.878, 8.845, -15.269], [0.969, 6.125, -14.351], [-0.954, 3.405, -14.346], [-6.077, 7.032, -14.338], [-3.523, 5.221, -14.337], [-4.153, 9.759, -14.338], [-1.6, 7.932, -14.339], [-5.752, 4.772, -13.471], [-3.845, 7.479, -13.472], [1.325, 3.86, -13.466], [-0.611, 1.147, -13.474], [-1.294, 5.662, -13.474], [-3.231, 2.952, -13.466], [0.97, 6.127, -12.219], [-6.09, 7.101, -12.068], [-3.502, 5.151, -12.065], [-1.687, 7.928, -11.975], [-4.057, 9.759, -11.972], [-1.747, 2.558, -11.372], [-0.157, 4.26, -11.367], [-5.848, 6.674, -9.716], [-3.75, 5.582, -9.714], [-3.889, 10.683, -9.687], [-1.863, 7.014, -9.686], [1.977, 6.721, -9.446], [-0.036, 5.536, -9.443], [-5.809, 8.094, -7.774], [-3.792, 4.156, -7.776], [-1.877, 8.242, -7.707], [-3.879, 9.449, -7.711], [-1.913, 2.74, -7.623], [0.006, 4.072, -7.623], [-1.902, 6.83, -5.794], [-5.782, 6.784, -5.799], [-1.92, 1.355, -5.737], [-3.827, 5.46, -5.797], [-0.014, -0.026, -5.793], [0.006, 5.45, -5.734], [-3.846, 4.08, -3.846], [-3.846, 9.519, -3.846], [0.0, 4.08, -3.846], [-1.923, 8.159, -3.846], [1.923, 2.72, -3.846], [-1.923, 2.72, -3.846], [-1.923, 6.8, -1.923], [-5.77, 6.8, -1.923], [-1.923, 1.36, -1.923], [-3.846, 5.44, -1.923], [0.0, 0.0, -1.923], [0.0, 5.44, -1.923], [-3.846, 4.08, 0.0], [-3.846, 9.519, 0.0], [0.0, 4.08, 0.0], [-1.923, 8.159, 0.0], [1.923, 2.72, 0.0], [-1.923, 2.72, 0.0], [-1.923, 6.8, 1.923], [-5.77, 6.8, 1.923], [-1.923, 1.36, 1.923], [-3.846, 5.44, 1.923], [0.0, 0.0, 1.923], [0.0, 5.44, 1.923], [-3.846, 4.08, 3.846], [-3.846, 9.519, 3.846], [0.0, 4.08, 3.846], [-1.923, 8.159, 3.846], [1.923, 2.72, 3.846], [-1.923, 2.72, 3.846], [-1.929, 6.79, 5.734], [-5.757, 6.825, 5.792], [-1.943, 1.341, 5.798], [-3.849, 5.445, 5.736], [0.011, 0.015, 5.798], [-0.021, 5.41, 5.794], [-3.856, 4.06, 7.62], [-1.928, 8.167, 7.623], [-0.046, 4.0, 7.707], [1.954, 2.793, 7.705], [-3.806, 9.584, 7.772], [-1.976, 2.646, 7.774], [-3.903, 5.52, 9.442], [-1.89, 6.704, 9.444], [-5.728, 6.999, 9.681], [-0.061, 5.229, 9.687], [0.079, 0.128, 9.71], [1.827, 6.657, 9.71], [-4.022, 4.244, 11.365], [-1.771, 7.982, 11.366], [-0.219, 4.293, 11.97], [-5.568, 7.923, 11.971], [-3.519, 10.57, 12.059], [-2.267, 1.651, 12.064], [-2.894, 6.112, 12.22], [-3.253, 8.376, 13.463], [-5.161, 5.649, 13.469], [-0.63, 6.573, 13.469], [-2.541, 3.845, 13.466], [-0.021, 2.021, 13.469], [1.923, 4.76, 13.469], [-5.467, 7.917, 14.335], [-0.326, 4.304, 14.334], [-3.542, 10.645, 14.334], [1.596, 7.016, 14.335], [-0.974, 8.83, 14.342], [-2.897, 6.11, 14.35], [0.95, 3.39, 15.266], [-3.534, 2.49, 15.277], [-2.259, 9.73, 15.277], [-4.189, 7.014, 15.282], [-1.603, 5.207, 15.282], [2.874, 6.11, 15.283], [-3.855, 4.75, 16.043], [-1.936, 7.47, 16.044], [0.636, 5.658, 16.048], [-6.426, 6.562, 16.048], [-1.287, 2.936, 16.049], [-4.503, 9.284, 16.05], [-1.612, 5.205, 17.884], [0.31, 7.925, 17.883], [-4.178, 7.018, 17.884], [-2.254, 9.737, 17.884], [0.951, 3.392, 17.883], [2.874, 6.112, 17.885], [-3.857, 4.75, 18.641], [-1.934, 7.47, 18.642], [-6.422, 6.564, 18.641], [-4.499, 9.284, 18.64], [-1.293, 2.938, 18.641], [0.63, 5.658, 18.641], [-2.575, 3.845, 19.658], [-0.652, 6.564, 19.658], [-5.139, 5.657, 19.658], [-3.216, 8.377, 19.659], [-0.01, 2.031, 19.66], [1.913, 4.751, 19.659], [-0.972, 8.83, 20.417], [-2.896, 6.11, 20.416], [-3.536, 10.644, 20.416], [-5.46, 7.924, 20.417], [1.592, 7.018, 20.416], [-0.33, 4.298, 20.416]]}, "structure_relaxed_in_r2scan": {"lattice_angstrom": [[3.846, 5.44, 0.0], [-7.693, 5.44, 0.0], [-2.585, -0.92, 38.246]], "species": ["Nb", "Nb", "Nb", "Nb", "Nb", "Nb", "B", "B", "B", "B", "B", "B", "B", "B", "B", "B", "B", "B", "Nb", "Nb", "Nb", "Nb", "Nb", "Nb", "Si", "Si", "Si", "Si", "Si", "Si", "Si", "Si", "Si", "Si", "Si", "Si", "Si", "Si", "Si", "Si", "Si", "Si", "Si", "Si", "Si", "Si", "Si", "Si", "Si", "Si", "Si", "Si", "Si", "Si", "Si", "Si", "Si", "Si", "Si", "Si", "Si", "Si", "Si", "Si", "Si", "Si", "Si", "Si", "Si", "Si", "Si", "Si", "Si", "Si", "Si", "Si", "Si", "Si", "Si", "Si", "Si", "Si", "Si", "Si", "Si", "Si", "Si", "Si", "Si", "Si", "Si", "Si", "Si", "Si", "Si", "Si", "Si", "Si", "Si", "Si", "Si", "Si", "Si", "Si", "Nb", "Nb", "Nb", "Nb", "Nb", "Nb", "B", "B", "B", "B", "B", "B", "B", "B", "B", "B", "B", "B", "Nb", "Nb", "Nb", "Nb", "Nb", "Nb", "Nb", "Nb", "Nb", "Nb", "Nb", "Nb", "B", "B", "B", "B", "B", "B", "B", "B", "B", "B", "B", "B", "Nb", "Nb", "Nb", "Nb", "Nb", "Nb"], "cartesian_positions_angstrom": [[-4.479, 3.857, -16.023], [-5.122, 8.391, -16.026], [-2.56, 6.572, -16.02], [-7.038, 5.679, -16.021], [-1.917, 2.048, -16.014], [0.01, 4.764, -16.014], [-4.8, 6.126, -15.259], [-0.332, 7.029, -15.263], [2.272, 5.224, -15.264], [0.33, 2.505, -15.235], [-2.236, 4.306, -15.235], [-2.876, 8.846, -15.251], [0.971, 6.126, -14.318], [-0.953, 3.406, -14.293], [-6.078, 7.032, -14.314], [-3.52, 5.22, -14.312], [-4.139, 9.76, -14.307], [-1.614, 7.933, -14.308], [-5.739, 4.779, -13.463], [-3.862, 7.474, -13.463], [1.352, 3.874, -13.445], [-0.623, 1.144, -13.441], [-1.284, 5.671, -13.441], [-3.258, 2.939, -13.446], [0.97, 6.125, -12.164], [-6.156, 7.147, -12.008], [-3.447, 5.1, -12.006], [-1.709, 7.941, -11.954], [-4.044, 9.748, -11.957], [-1.787, 2.604, -11.38], [-0.129, 4.208, -11.384], [-5.851, 6.668, -9.7], [-3.75, 5.58, -9.698], [-3.894, 10.671, -9.684], [-1.862, 7.016, -9.683], [1.967, 6.72, -9.463], [-0.031, 5.526, -9.463], [-5.817, 8.09, -7.769], [-3.789, 4.155, -7.769], [-1.874, 8.247, -7.703], [-3.886, 9.438, -7.704], [-1.917, 2.735, -7.63], [0.003, 4.07, -7.631], [-1.9, 6.835, -5.796], [-5.785, 6.781, -5.8], [-1.919, 1.353, -5.743], [-3.824, 5.461, -5.799], [-0.017, -0.032, -5.795], [0.002, 5.449, -5.742], [-3.846, 4.08, -3.846], [-3.846, 9.519, -3.846], [0.0, 4.08, -3.846], [-1.923, 8.159, -3.846], [1.923, 2.72, -3.846], [-1.923, 2.72, -3.846], [-1.923, 6.8, -1.923], [-5.77, 6.8, -1.923], [-1.923, 1.36, -1.923], [-3.846, 5.44, -1.923], [0.0, 0.0, -1.923], [0.0, 5.44, -1.923], [-3.846, 4.08, 0.0], [-3.846, 9.519, 0.0], [0.0, 4.08, 0.0], [-1.923, 8.159, 0.0], [1.923, 2.72, 0.0], [-1.923, 2.72, 0.0], [-1.923, 6.8, 1.923], [-5.77, 6.8, 1.923], [-1.923, 1.36, 1.923], [-3.846, 5.44, 1.923], [0.0, 0.0, 1.923], [0.0, 5.44, 1.923], [-3.846, 4.08, 3.846], [-3.846, 9.519, 3.846], [0.0, 4.08, 3.846], [-1.923, 8.159, 3.846], [1.923, 2.72, 3.846], [-1.923, 2.72, 3.846], [-1.925, 6.79, 5.743], [-5.753, 6.832, 5.796], [-1.945, 1.34, 5.801], [-3.85, 5.446, 5.744], [0.016, 0.018, 5.801], [-0.023, 5.405, 5.796], [-3.853, 4.065, 7.634], [-1.926, 8.168, 7.635], [-0.049, 3.993, 7.706], [1.962, 2.801, 7.707], [-3.799, 9.588, 7.771], [-1.98, 2.646, 7.773], [-3.891, 5.52, 9.47], [-1.893, 6.713, 9.469], [-5.725, 7.008, 9.687], [-0.061, 5.222, 9.688], [0.081, 0.129, 9.705], [1.828, 6.66, 9.703], [-3.984, 4.194, 11.386], [-1.796, 8.031, 11.39], [-0.206, 4.289, 11.958], [-5.583, 7.934, 11.961], [-3.459, 10.529, 12.014], [-2.326, 1.698, 12.013], [-2.896, 6.113, 12.174], [-3.278, 8.365, 13.453], [-5.149, 5.656, 13.448], [-0.641, 6.565, 13.448], [-2.511, 3.86, 13.453], [-0.033, 2.017, 13.472], [1.939, 4.766, 13.472], [-5.479, 7.919, 14.317], [-0.31, 4.304, 14.317], [-3.539, 10.645, 14.324], [1.595, 7.018, 14.322], [-0.972, 8.832, 14.301], [-2.896, 6.113, 14.327], [0.951, 3.392, 15.26], [-3.536, 2.492, 15.243], [-2.254, 9.732, 15.244], [-4.197, 7.014, 15.273], [-1.592, 5.209, 15.272], [2.875, 6.112, 15.269], [-3.855, 4.75, 16.023], [-1.936, 7.473, 16.023], [0.635, 5.665, 16.03], [-6.427, 6.559, 16.032], [-1.293, 2.94, 16.033], [-4.496, 9.286, 16.036], [-1.614, 5.206, 17.869], [0.31, 7.926, 17.871], [-4.178, 7.016, 17.868], [-2.257, 9.738, 17.867], [0.95, 3.393, 17.864], [2.874, 6.112, 17.862], [-3.858, 4.752, 18.619], [-1.936, 7.472, 18.62], [-6.424, 6.565, 18.62], [-4.5, 9.286, 18.619], [-1.292, 2.938, 18.621], [0.633, 5.659, 18.621], [-2.574, 3.845, 19.638], [-0.652, 6.565, 19.639], [-5.143, 5.658, 19.638], [-3.218, 8.379, 19.638], [-0.01, 2.031, 19.64], [1.914, 4.752, 19.639], [-0.974, 8.831, 20.386], [-2.896, 6.111, 20.389], [-3.538, 10.645, 20.396], [-5.46, 7.924, 20.395], [1.594, 7.019, 20.391], [-0.332, 4.301, 20.39]]}}, {"contact_face": "(110)", "contact_strains_percent": [5.2, 0.8], "area_angstrom2": 62.8, "formula": "B32Nb40Si88", "electron_barrier_eV": 0.46, "hole_barrier_eV": 0.66, "interface_energy_J_per_m2": 1.35, "k_mesh": [4, 4, 1], "largest_force_eV_per_angstrom": 0.095, "relaxation_settled": true, "thickest_mixed_layer_angstrom": 0.0, "contact_atoms": 72, "contact_atoms_over_3.6_angstrom_from_the_semiconductors": 52, "structure_from_the_learned_potential": {"lattice_angstrom": [[3.846, 5.44, 0.0], [-7.693, 5.44, 0.0], [1.64, -3.181, 41.802]], "species": ["Nb", "Nb", "Nb", "Nb", "B", "B", "B", "B", "B", "B", "B", "B", "Nb", "Nb", "Nb", "Nb", "Nb", "Nb", "Nb", "Nb", "Si", "Si", "Si", "Si", "Si", "Si", "Si", "Si", "Si", "Si", "Si", "Si", "Si", "Si", "Si", "Si", "Si", "Si", "Si", "Si", "Si", "Si", "Si", "Si", "Si", "Si", "Si", "Si", "Si", "Si", "Si", "Si", "Si", "Si", "Si", "Si", "Si", "Si", "Si", "Si", "Si", "Si", "Si", "Si", "Si", "Si", "Si", "Si", "Si", "Si", "Si", "Si", "Si", "Si", "Si", "Si", "Si", "Si", "Si", "Si", "Si", "Si", "Si", "Si", "Si", "Si", "Si", "Si", "Si", "Si", "Si", "Si", "Si", "Si", "Si", "Si", "Si", "Si", "Si", "Si", "Si", "Si", "Si", "Si", "Si", "Si", "Si", "Si", "Nb", "Nb", "Nb", "Nb", "Nb", "Nb", "Nb", "Nb", "B", "B", "B", "B", "B", "B", "B", "B", "Nb", "Nb", "Nb", "Nb", "Nb", "Nb", "Nb", "Nb", "B", "B", "B", "B", "B", "B", "B", "B", "Nb", "Nb", "Nb", "Nb", "Nb", "Nb", "Nb", "Nb", "B", "B", "B", "B", "B", "B", "B", "B", "Nb", "Nb", "Nb", "Nb"], "cartesian_positions_angstrom": [[2.558, 5.65, -16.429], [-3.22, 5.667, -16.43], [0.639, 2.934, -16.428], [-1.294, 8.389, -16.428], [0.7, 6.972, -15.572], [-1.219, 4.252, -15.569], [-5.091, 6.987, -15.544], [-3.166, 9.702, -15.538], [-1.381, 2.304, -15.187], [-5.234, 5.055, -15.174], [0.532, 5.026, -15.174], [-3.298, 7.776, -15.163], [-3.228, 3.642, -14.37], [-1.306, 6.356, -14.352], [0.626, 0.905, -14.251], [2.568, 3.609, -14.249], [1.628, 6.309, -13.474], [-4.141, 6.324, -13.465], [-0.317, 3.55, -13.463], [-2.214, 9.077, -13.44], [-0.278, 7.577, -12.33], [-2.081, 4.989, -12.311], [-4.115, 10.425, -12.079], [-6.058, 7.614, -12.064], [-2.537, 7.277, -11.653], [1.16, 4.528, -11.616], [-4.28, 4.395, -11.622], [-1.948, 2.679, -11.554], [-5.784, 6.858, -9.739], [-0.017, 0.094, -9.732], [0.228, 5.446, -9.574], [-1.904, 6.537, -9.555], [-3.966, 5.357, -9.487], [-1.851, 1.549, -9.471], [-3.838, 9.521, -7.818], [-1.959, 8.081, -7.727], [-5.76, 8.164, -7.757], [0.072, 4.13, -7.649], [-3.912, 4.012, -7.608], [-1.883, 2.836, -7.575], [-1.944, 6.781, -5.764], [-5.772, 6.812, -5.802], [-1.888, 1.368, -5.75], [-3.876, 5.436, -5.747], [0.015, -0.026, -5.823], [0.024, 5.477, -5.742], [-3.846, 4.08, -3.846], [-3.846, 9.519, -3.846], [0.0, 4.08, -3.846], [-1.923, 8.159, -3.846], [1.923, 2.72, -3.846], [-1.923, 2.72, -3.846], [-1.923, 6.8, -1.923], [-5.77, 6.8, -1.923], [-1.923, 1.36, -1.923], [-3.846, 5.44, -1.923], [0.0, 0.0, -1.923], [0.0, 5.44, -1.923], [-3.846, 4.08, 0.0], [-3.846, 9.519, 0.0], [0.0, 4.08, 0.0], [-1.923, 8.159, 0.0], [1.923, 2.72, 0.0], [-1.923, 2.72, 0.0], [-1.923, 6.8, 1.923], [-5.77, 6.8, 1.923], [-1.923, 1.36, 1.923], [-3.846, 5.44, 1.923], [0.0, 0.0, 1.923], [0.0, 5.44, 1.923], [-3.846, 4.08, 3.846], [-3.846, 9.519, 3.846], [0.0, 4.08, 3.846], [-1.923, 8.159, 3.846], [1.923, 2.72, 3.846], [-1.923, 2.72, 3.846], [-1.941, 6.786, 5.747], [-5.772, 6.8, 5.791], [-1.912, 1.369, 5.775], [-3.861, 5.426, 5.766], [-0.004, -0.008, 5.8], [0.006, 5.456, 5.75], [-3.878, 4.03, 7.663], [0.03, 4.096, 7.659], [-1.964, 8.134, 7.664], [-1.899, 2.744, 7.693], [-5.774, 8.149, 7.739], [-3.863, 9.532, 7.764], [-1.967, 6.676, 9.498], [0.065, 5.506, 9.531], [-3.925, 5.383, 9.568], [-1.885, 1.437, 9.653], [-5.784, 6.793, 9.69], [-7.7, 5.432, 9.75], [-2.0, 7.969, 11.394], [0.119, 4.158, 11.41], [-1.943, 2.979, 11.486], [-4.076, 4.067, 11.498], [-3.83, 9.425, 11.665], [-5.756, 8.101, 11.668], [-1.911, 6.839, 13.48], [-5.008, 4.987, 13.54], [0.423, 5.12, 13.548], [-1.316, 2.232, 13.582], [-5.488, 7.338, 13.989], [-3.58, 9.973, 14.006], [-1.772, 4.525, 14.237], [0.268, 7.379, 14.256], [2.207, 5.874, 15.371], [-3.536, 5.963, 15.394], [0.29, 3.191, 15.395], [-1.634, 8.645, 15.402], [-6.425, 5.911, 16.18], [-4.48, 8.612, 16.18], [-2.546, 3.16, 16.277], [-0.626, 5.874, 16.3], [-0.559, 1.74, 17.093], [-4.387, 4.487, 17.102], [1.379, 4.457, 17.105], [-2.474, 7.21, 17.115], [3.157, 5.25, 17.467], [1.235, 2.528, 17.472], [-2.637, 5.262, 17.497], [-0.709, 7.982, 17.499], [1.285, 6.568, 18.358], [-4.494, 6.583, 18.357], [-2.566, 9.306, 18.358], [-0.635, 3.85, 18.36], [2.271, 3.84, 19.256], [-1.585, 6.565, 19.276], [0.348, 1.118, 19.249], [-3.507, 3.845, 19.273], [-3.435, 7.875, 20.154], [0.414, 5.149, 20.159], [-5.358, 5.155, 20.153], [-1.51, 2.428, 20.156], [-1.671, 8.665, 20.529], [2.183, 5.94, 20.527], [-3.595, 5.944, 20.529], [0.259, 3.218, 20.529], [0.323, 7.254, 21.419], [-3.522, 9.975, 21.417], [-1.599, 4.534, 21.42], [-5.445, 7.254, 21.417], [1.308, 4.521, 22.314], [-2.539, 7.24, 22.316], [-0.615, 1.801, 22.313], [-4.462, 4.52, 22.315], [-4.389, 8.547, 23.201], [-0.551, 5.832, 23.203], [-6.312, 5.827, 23.201], [-2.474, 3.114, 23.202], [-2.625, 9.337, 23.576], [1.219, 6.623, 23.572], [-4.549, 6.617, 23.577], [-0.704, 3.903, 23.574], [-0.638, 7.936, 24.476], [3.217, 5.21, 24.456], [-2.561, 5.217, 24.482], [1.293, 2.49, 24.459]]}, "structure_relaxed_in_r2scan": {"lattice_angstrom": [[3.846, 5.44, 0.0], [-7.693, 5.44, 0.0], [1.658, -3.18, 41.79]], "species": ["Nb", "Nb", "Nb", "Nb", "B", "B", "B", "B", "B", "B", "B", "B", "Nb", "Nb", "Nb", "Nb", "Nb", "Nb", "Nb", "Nb", "Si", "Si", "Si", "Si", "Si", "Si", "Si", "Si", "Si", "Si", "Si", "Si", "Si", "Si", "Si", "Si", "Si", "Si", "Si", "Si", "Si", "Si", "Si", "Si", "Si", "Si", "Si", "Si", "Si", "Si", "Si", "Si", "Si", "Si", "Si", "Si", "Si", "Si", "Si", "Si", "Si", "Si", "Si", "Si", "Si", "Si", "Si", "Si", "Si", "Si", "Si", "Si", "Si", "Si", "Si", "Si", "Si", "Si", "Si", "Si", "Si", "Si", "Si", "Si", "Si", "Si", "Si", "Si", "Si", "Si", "Si", "Si", "Si", "Si", "Si", "Si", "Si", "Si", "Si", "Si", "Si", "Si", "Si", "Si", "Si", "Si", "Si", "Si", "Nb", "Nb", "Nb", "Nb", "Nb", "Nb", "Nb", "Nb", "B", "B", "B", "B", "B", "B", "B", "B", "Nb", "Nb", "Nb", "Nb", "Nb", "Nb", "Nb", "Nb", "B", "B", "B", "B", "B", "B", "B", "B", "Nb", "Nb", "Nb", "Nb", "Nb", "Nb", "Nb", "Nb", "B", "B", "B", "B", "B", "B", "B", "B", "Nb", "Nb", "Nb", "Nb"], "cartesian_positions_angstrom": [[2.547, 5.647, -16.447], [-3.242, 5.672, -16.436], [0.629, 2.93, -16.442], [-1.317, 8.394, -16.432], [0.706, 6.964, -15.58], [-1.213, 4.239, -15.575], [-5.108, 6.983, -15.553], [-3.181, 9.703, -15.545], [-1.394, 2.302, -15.187], [-5.247, 5.06, -15.185], [0.514, 5.027, -15.179], [-3.311, 7.779, -15.16], [-3.23, 3.635, -14.368], [-1.321, 6.355, -14.398], [0.592, 0.916, -14.274], [2.548, 3.609, -14.241], [1.603, 6.301, -13.474], [-4.16, 6.305, -13.468], [-0.323, 3.546, -13.454], [-2.22, 9.095, -13.442], [-0.3, 7.532, -12.344], [-2.062, 5.018, -12.33], [-4.105, 10.399, -12.064], [-6.038, 7.595, -12.068], [-2.557, 7.287, -11.637], [1.164, 4.516, -11.603], [-4.242, 4.356, -11.603], [-1.988, 2.707, -11.57], [-5.765, 6.854, -9.737], [-0.009, 0.101, -9.728], [0.249, 5.455, -9.563], [-1.895, 6.538, -9.549], [-3.949, 5.34, -9.48], [-1.842, 1.571, -9.474], [-3.841, 9.525, -7.815], [-1.96, 8.079, -7.722], [-5.753, 8.162, -7.755], [0.083, 4.136, -7.641], [-3.913, 4.01, -7.594], [-1.877, 2.845, -7.574], [-1.944, 6.782, -5.765], [-5.767, 6.813, -5.802], [-1.881, 1.373, -5.752], [-3.874, 5.435, -5.742], [0.02, -0.025, -5.823], [0.028, 5.482, -5.74], [-3.846, 4.08, -3.846], [-3.846, 9.519, -3.846], [0.0, 4.08, -3.846], [-1.923, 8.159, -3.846], [1.923, 2.72, -3.846], [-1.923, 2.72, -3.846], [-1.923, 6.8, -1.923], [-5.77, 6.8, -1.923], [-1.923, 1.36, -1.923], [-3.846, 5.44, -1.923], [0.0, 0.0, -1.923], [0.0, 5.44, -1.923], [-3.846, 4.08, 0.0], [-3.846, 9.519, 0.0], [0.0, 4.08, 0.0], [-1.923, 8.159, 0.0], [1.923, 2.72, 0.0], [-1.923, 2.72, 0.0], [-1.923, 6.8, 1.923], [-5.77, 6.8, 1.923], [-1.923, 1.36, 1.923], [-3.846, 5.44, 1.923], [0.0, 0.0, 1.923], [0.0, 5.44, 1.923], [-3.846, 4.08, 3.846], [-3.846, 9.519, 3.846], [0.0, 4.08, 3.846], [-1.923, 8.159, 3.846], [1.923, 2.72, 3.846], [-1.923, 2.72, 3.846], [-1.946, 6.786, 5.748], [-5.773, 6.8, 5.792], [-1.912, 1.372, 5.775], [-3.864, 5.42, 5.768], [-0.006, -0.011, 5.801], [0.006, 5.458, 5.747], [-3.884, 4.026, 7.666], [0.027, 4.101, 7.653], [-1.973, 8.129, 7.666], [-1.901, 2.747, 7.692], [-5.782, 8.151, 7.739], [-3.868, 9.533, 7.768], [-1.975, 6.669, 9.5], [0.065, 5.511, 9.517], [-3.938, 5.38, 9.564], [-1.888, 1.444, 9.646], [-5.793, 6.796, 9.688], [-7.703, 5.433, 9.75], [-2.013, 7.945, 11.4], [0.096, 4.18, 11.404], [-1.957, 2.981, 11.476], [-4.103, 4.062, 11.489], [-3.844, 9.417, 11.66], [-5.781, 8.105, 11.668], [-1.868, 6.808, 13.498], [-5.02, 5.001, 13.531], [0.386, 5.16, 13.531], [-1.298, 2.229, 13.565], [-5.514, 7.361, 13.998], [-3.597, 9.998, 13.995], [-1.794, 4.499, 14.258], [0.291, 7.424, 14.273], [2.208, 5.861, 15.371], [-3.535, 5.972, 15.383], [0.301, 3.214, 15.396], [-1.614, 8.656, 15.403], [-6.406, 5.908, 16.17], [-4.449, 8.601, 16.204], [-2.537, 3.163, 16.328], [-0.627, 5.883, 16.298], [-0.547, 1.738, 17.089], [-4.372, 4.49, 17.108], [1.389, 4.457, 17.114], [-2.465, 7.215, 17.117], [3.17, 5.254, 17.475], [1.25, 2.534, 17.482], [-2.645, 5.278, 17.505], [-0.718, 7.993, 17.51], [1.305, 6.563, 18.362], [-4.487, 6.587, 18.372], [-2.559, 9.31, 18.377], [-0.617, 3.844, 18.365], [2.272, 3.848, 19.265], [-1.59, 6.574, 19.276], [0.348, 1.128, 19.261], [-3.512, 3.854, 19.271], [-3.434, 7.881, 20.151], [0.417, 5.152, 20.162], [-5.355, 5.163, 20.151], [-1.507, 2.43, 20.16], [-1.664, 8.665, 20.534], [2.191, 5.945, 20.533], [-3.589, 5.944, 20.534], [0.267, 3.22, 20.535], [0.334, 7.251, 21.403], [-3.51, 9.974, 21.416], [-1.59, 4.53, 21.401], [-5.438, 7.256, 21.415], [1.31, 4.525, 22.317], [-2.539, 7.242, 22.305], [-0.613, 1.806, 22.319], [-4.458, 4.521, 22.306], [-4.386, 8.551, 23.188], [-0.548, 5.831, 23.188], [-6.306, 5.832, 23.188], [-2.47, 3.116, 23.186], [-2.616, 9.335, 23.57], [1.226, 6.625, 23.559], [-4.541, 6.614, 23.57], [-0.696, 3.906, 23.56], [-0.628, 7.929, 24.456], [3.234, 5.203, 24.444], [-2.55, 5.209, 24.46], [1.31, 2.483, 24.45]]}}], "notes_on_the_results": {"notes": ["the search could add or remove atoms at the chemical potentials given, as if from a reservoir, and the interface energy includes what that gained; had the two crystals been their only source, with pure elements left over, the same cells would give 1.75 J/m², or less if those elements reacted in turn"]}, "run_times": ["structure search with the learned potential PET-MAD, 8 runs (96 to 199 atoms): 497 to 1,261 s each on 16 vCPUs (AMD EPYC, Intel Xeon).", "r²SCAN relaxation in our DFT code, 2 runs (152 to 160 atoms): 77 to 105 s each on 16 vCPUs (AMD EPYC).", "r²SCAN single point in our DFT code (152 atoms): 459 s on 16 vCPUs (AMD EPYC).", "r²SCAN single point in our DFT code (160 atoms): 126 s on 16 vCPUs (AMD EPYC)."]}